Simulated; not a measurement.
{"formula": "TiAu4Zn5", "space_group": "P4/mmm", "property": "a calculation that gave no result", "of": {"calculation": "a Mössbauer calculation", "settings": {"element": "Au"}}, "method": {"name": "a Mössbauer calculation, for the crystal as relaxed in r²SCAN", "program": "dft"}, "notes": ["The remaining notes are on the crystal's structure and ground state.", "r²SCAN can give a metal moments that are too large, or that the real one lacks, and can choose the wrong order."], "structure": {"cell": {"a": 3.017, "c": 17.161}, "sites": [["Ti", "1a", 0, 0, 0], ["Au", "2g", 0, 0, 0.2009], ["Au", "2g", 0, 0, 0.4005], ["Zn", "1d", 0.5, 0.5, 0.5], ["Zn", "2h", 0.5, 0.5, 0.1037], ["Zn", "2h", 0.5, 0.5, 0.3002]], "relaxed_in": "r²SCAN", "starting_structure": "a calculated one from the Alexandria database"}, "ground_state": {"method": "r²SCAN", "program": "dft", "energy_above_hull_meV_per_atom": 52, "magnetic_order": "ferromagnetic"}, "notes_on_the_results": {"notes": ["The electrons settled in another state when they were calculated again."]}, "run_times": {"this_calculation": ["r²SCAN single point with electric field gradients, 5 runs (10 atoms, spin-polarised, 800 eV cutoff): from 3.8 min (1,350 k-points) to 8.6 min (2,646 k-points) on 16 vCPUs (Intel Xeon), summing to 26 min."]}}